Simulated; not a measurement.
{"formula": "Ti3TaMn", "space_group": "C2/m", "property": "optical response and colour of a metal", "method": {"name": "r²SCAN", "program": "dft", "known_error": "In our tests on 21 metals, its reflectance near 633 nm missed the measured one by 4 percentage points in the median, but by 19 to 28 in copper, TiN and AuAl₂, and in an earlier test by 38 in VN."}, "notes": ["The spectrum is that of independent particles, without local fields or spin–orbit coupling. The free electrons' damping isn't calculated, but taken as 0.1 eV. The transitions between bands are smeared by 0.1 eV, and their lifetimes, which would smooth peaks and dips, are left out.", "A reflectance is a flat surface's at normal incidence, and the colour is that of its mirror reflection in daylight. They and ε are means over polarisations. The film is free-standing and has that mean ε, and the sunlight is AM1.5G. The sphere is far smaller than the wavelength, and a value for a range is a mean over photon energy.", "The lowest plasmon is taken as the first energy at which ε₁ rises through zero with an ε₂ under 2, or under 5 if that zero is sharp. The strongest peak of energy loss can lie far higher. Over 8 eV ε₁ often grazes zero, so the plasmon can be many eV wide, and another zero could have counted. Its energy hasn't been tested against measurement."], "structure": {"cell": {"a": 10.286, "b": 3.035, "c": 10.085, "beta": 91.43}, "sites": [["Ti", "4i", 0.038, 0, 0.1871], ["Ti", "4i", 0.1353, 0, 0.461], ["Ti", "4i", 0.3628, 0, 0.0334], ["Ta", "4i", 0.2388, 0, 0.7434], ["Mn", "4i", 0.445, 0, 0.3571]], "relaxed_in": "r²SCAN", "starting_structure": "a calculated one from the Alexandria database"}, "values": {"unscreened_plasma_energy_of_free_electrons_eV": 3.26, "least_unscreened_plasma_energy_over_polarisations_eV": 2.59, "polarisation_of_plasmon_and_onset": "in the direction in which the crystal conducts best", "lowest_plasmon_eV": 18.49, "interband_onset_eV": null, "reflectance_percent": {"450 nm": 57, "550 nm": 58, "633 nm": 58, "650 nm": 57}, "permittivity_at_633_nm": {"ε1": 5.6, "ε2": 30}, "interband_ε2": {"0.5 eV": 86, "0.75 eV": 50, "1 eV": 32, "1.25 eV": 29, "1.5 eV": 29, "2 eV": 30, "3 eV": 21, "5 eV": 11}, "colour_CIELAB": {"L*": 81, "a*": 0, "b*": 1, "C*": 1}, "sunlight_absorbed_by_an_opaque_piece_percent": 40, "daylight_through_a_10_nm_film_percent": 15, "width_of_hyperbolic_range_eV": 0.0, "absorption_of_a_small_sphere_in_water_um2_per_um3": {"400 to 700 nm": 10, "700 to 1350 nm": 4.3}, "mean_interband_ε2_from_800_to_2500_nm": 41}, "ground_state": {"method": "r²SCAN", "program": "dft", "energy_above_hull_meV_per_atom": 43, "magnetic_order": "none"}, "notes_on_the_results": {"notes": ["The free electrons' plasma energy is 3.26 eV (4.3 along b, 2.7 at 20° from c and 2.6 at 18° from a). The plasmon is given for light polarised in the direction in which the crystal conducts best. That polarisation's ε₁ first rises through zero at 1.12 eV, but with an ε₂ of 23 that is too damped to count as a plasmon. The lowest zero that is sharp, or has little loss, is the plasmon at 18.49 eV.", "For light polarised in the direction in which the crystal conducts best, the ε₂ of the transitions between bands is already over 1 at 0.3 eV, the lowest energy that is looked at, so no onset is given. A clear window, in which it stays under 1 just above the plasmon, is looked for only where the plasmon lies under 5 eV.", "The absorption of a small sphere of it in water has no strong, clear peak between 0.5 and 5 eV, but rises to 43 μm² per μm³ by 5 eV. The sphere's plasmon needs ε₁ near −3.5 and a small ε₂.", "From 2.20 eV to 2.80 eV, ε₁ is negative for one polarisation and positive for another, and that is the widest of several such stretches. But to count as hyperbolic it has to be larger in size than ε₂ in both, and no such range is 0.05 eV wide. Within that stretch it comes nearest at 2.64 eV, where ε is −1.4 + 24i at 44° from a and 1.3 + 24i along b."]}, "run_times": {"this_property": ["r²SCAN single point with independent-particle optics (10 atoms, 400 k-points, 165 bands, k·p interpolation between the k-points): 69 s on 16 vCPUs (AMD EPYC)."]}}